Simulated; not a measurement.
{"formula": "MgCoCr4O8", "space_group": "I-4m2", "property": "infrared spectrum", "method": {"name": "r²SCAN+U (U = 2.3 eV on Co and 1 eV on Cr), from the harmonic vibrations at Γ and the Born charges, with those charges from Berry phases, and with the electronic permittivity in HSE06", "program": "dft", "known_error": "In our tests of r²SCAN on 200 measured infrared and Raman lines of 41 crystals, half of the frequencies were within 1.6% and nine in ten within 7%, soft ones worst, but no intensity was compared with a measurement; none of those tests was on a magnet."}, "notes": ["In our tests HSE06's electronic permittivity was 5% below the measured one in MnO, and 7 to 25% below PBEsol+U's in four oxides.", "By symmetry, the optical modes are 6A1 + 3B1, seen in Raman spectra alone; 7B2 + 10E, seen in both Raman and infrared spectra; and 3A2, seen in neither.", "Only a few kinds of bond are examined in naming a mode's motion, so it may also stretch others.", "The magnetic order has less symmetry than the atoms, and the modes are averaged over its domains, so any splitting that it causes is left out.", "The lines are at their harmonic, transverse frequencies. Stability away from Γ wasn't calculated. Intensities are areas, averaged over directions and for a mole of the formula as it's written. A relative one has the largest as 100, and is null where symmetry forbids the line. Brackets give the direction of the field that is absorbed. Only the main shares of the kinetic energy are given.", "The remaining notes are on the crystal's structure and ground state.", "In our tests on oxides, the gap in r²SCAN with a U missed measured ones by 0.5 eV on average, and was about as often too wide as too narrow.", "r²SCAN+U can choose the wrong magnetic order, or give one to a crystal that really has none."], "caution": "The crystal's structure or ground state is in some doubt; see the notes after the results.", "values": {"infrared_active_lines": 17, "strongest_line_cm-1": 474, "its_intensity_km_per_mol": 4295, "total_intensity_km_per_mol": 9352, "highest_polar_longitudinal_frequency_cm-1": 729, "lines": [{"frequency_cm-1": 198, "symmetry": "E (⊥ c)", "relative_intensity": 2, "raman_active": true, "kinetic_energy": "Co 66%, Cr 21%"}, {"frequency_cm-1": 203, "symmetry": "B2 (∥ c)", "relative_intensity": 0, "raman_active": true, "kinetic_energy": "Co 73%, Cr 16%"}, {"frequency_cm-1": 207, "symmetry": "E (⊥ c)", "relative_intensity": 0, "raman_active": true, "kinetic_energy": "Cr 79%, O 21%"}, {"frequency_cm-1": 207, "symmetry": "A2", "relative_intensity": null, "raman_active": false, "kinetic_energy": "Cr 78%, O 22%"}, {"frequency_cm-1": 268, "symmetry": "E (⊥ c)", "relative_intensity": 0, "raman_active": true, "kinetic_energy": "Mg 46%, Cr 25%, O 20%"}, {"frequency_cm-1": 280, "symmetry": "B2 (∥ c)", "relative_intensity": 0, "raman_active": true, "kinetic_energy": "Mg 55%, Cr 23%, O 19%"}, {"frequency_cm-1": 307, "symmetry": "B1", "relative_intensity": null, "raman_active": true, "kinetic_energy": "Cr 97%"}, {"frequency_cm-1": 315, "symmetry": "A1", "relative_intensity": null, "raman_active": true, "kinetic_energy": "Cr 98%"}, {"frequency_cm-1": 401, "symmetry": "E (⊥ c)", "relative_intensity": 10, "raman_active": true, "kinetic_energy": "Cr 52%, Mg 32%"}, {"frequency_cm-1": 412, "symmetry": "B2 (∥ c)", "relative_intensity": 7, "raman_active": true, "kinetic_energy": "Cr 59%, Mg 24%"}, {"frequency_cm-1": 426, "symmetry": "E (⊥ c)", "relative_intensity": 0, "raman_active": true, "kinetic_energy": "O 100%"}, {"frequency_cm-1": 427, "symmetry": "A2", "relative_intensity": null, "raman_active": false, "kinetic_energy": "O 100%"}, {"frequency_cm-1": 448, "symmetry": "B1", "relative_intensity": null, "raman_active": true, "kinetic_energy": "O 100%"}, {"frequency_cm-1": 448, "symmetry": "A1", "relative_intensity": null, "raman_active": true, "kinetic_energy": "O 94%"}, {"frequency_cm-1": 454, "symmetry": "E (⊥ c)", "relative_intensity": 0, "raman_active": true, "kinetic_energy": "O 79%, Cr 21%"}, {"frequency_cm-1": 457, "symmetry": "A2", "relative_intensity": null, "raman_active": false, "kinetic_energy": "O 78%, Cr 22%"}, {"frequency_cm-1": 463, "symmetry": "A1", "relative_intensity": null, "raman_active": true, "kinetic_energy": "Cr 85%"}, {"frequency_cm-1": 474, "symmetry": "E (⊥ c)", "relative_intensity": 100, "raman_active": true, "kinetic_energy": "O 67%, Cr 33%"}, {"frequency_cm-1": 479, "symmetry": "B2 (∥ c)", "relative_intensity": 45, "raman_active": true, "kinetic_energy": "O 68%, Cr 32%"}, {"frequency_cm-1": 485, "symmetry": "B1", "relative_intensity": null, "raman_active": true, "kinetic_energy": "O 97%"}, {"frequency_cm-1": 486, "symmetry": "A1", "relative_intensity": null, "raman_active": true, "kinetic_energy": "O 95%"}, {"frequency_cm-1": 526, "symmetry": "B2 (∥ c)", "relative_intensity": 0, "raman_active": true, "kinetic_energy": "O 88%"}, {"frequency_cm-1": 528, "symmetry": "E (⊥ c)", "relative_intensity": 0, "raman_active": true, "kinetic_energy": "O 87%"}, {"frequency_cm-1": 600, "symmetry": "E (⊥ c)", "relative_intensity": 12, "raman_active": true, "kinetic_energy": "O 92%", "motion": "stretches Co–O"}, {"frequency_cm-1": 602, "symmetry": "B2 (∥ c)", "relative_intensity": 5, "raman_active": true, "kinetic_energy": "O 93%"}, {"frequency_cm-1": 617, "symmetry": "E (⊥ c)", "relative_intensity": 22, "raman_active": true, "kinetic_energy": "O 81%", "motion": "stretches Mg–O"}, {"frequency_cm-1": 622, "symmetry": "B2 (∥ c)", "relative_intensity": 13, "raman_active": true, "kinetic_energy": "O 81%", "motion": "stretches Mg–O"}, {"frequency_cm-1": 640, "symmetry": "A1", "relative_intensity": null, "raman_active": true, "kinetic_energy": "O 95%"}, {"frequency_cm-1": 684, "symmetry": "A1", "relative_intensity": null, "raman_active": true, "kinetic_energy": "O 100%"}]}, "structure": {"cell": {"a": 5.915, "c": 8.311}, "sites": [["Mg", "2a", 0, 0, 0], ["Co", "2c", 0, 0.5, 0.25], ["Cr", "8i", 0.2504, 0, 0.3743], ["O", "8i", 0.2263, 0, 0.6139], ["O", "8i", 0.2734, 0, 0.1347]], "relaxed_in": "r²SCAN+U (U = 2.3 eV on Co and 1 eV on Cr)", "starting_structure": "a calculated one from the Open Quantum Materials Database"}, "ground_state": {"method": "r²SCAN+U", "program": "dft", "energy_above_hull_meV_per_atom": 1, "magnetic_order": "antiferromagnetic"}, "notes_on_the_results": {"notes": ["The Born charges, as means over directions and each element's atoms, are 2.24 for Mg, 2.34 for Co, 2.99 for Cr and −2.07 for O. A line's dipole needn't follow from the mean Born charges, since their principal values run from 2.33 to 4.24 for Cr. A flat surface's strongest phonon polariton, at which the permittivity is −1, lies at 700 cm⁻¹, and most of its motion is that of lines of higher frequency than the one at 474 cm⁻¹.", "The remaining notes are on the crystal's structure and ground state.", "The crystal's structure is within 0.1 Å of space group F-43m.", "In rougher runs, whose k-points may differ, another magnetic order lies only 0.5 meV per Co or Cr atom above the one that is given, and has a gap in r²SCAN+U that is about 0.3 eV narrower.", "In its magnetic order, a distortion strains the crystal by up to 0.4% and shifts atoms by up to 0.01 Å, which is averaged out in the structure that is given."]}, "run_times": {"this_property": ["r²SCAN+U finite-difference Γ-point phonons with their ground state (28 atoms, 32 k-points, spin-polarised): 27 min on 16 vCPUs (Intel Xeon).", "r²SCAN+U single point with Berry-phase polarisation, 51 runs (28 atoms, 48 k-points, spin-polarised): 12 to 58 s each on 16 vCPUs, summing to 25 min.", "HSE06 single point (28 atoms, 15 k-points, spin-polarised): 2.5 min on 16 vCPUs (AMD EPYC).", "HSE06 DFPT permittivity and Born charges with their ground state (28 atoms, 15 k-points, further k-points of its own for the field's response, spin-polarised): 3.2 min on 32 vCPUs (Intel Xeon).", "Together these used 16 vCPU-hours."]}}